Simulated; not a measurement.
{"formula": "Ag2CuAlSe4", "space_group": "I-4", "property": "relaxed structure and formation energy", "method": {"name": "r²SCAN", "program": "dft", "known_error": "On compounds other than oxides and halides in our tests, it missed measured formation enthalpies by 0.06 eV per atom and volumes by 1.6% on average. Its competing phases and elements may have used any of our builds. Put on one zero, their energies agreed within 0.13 meV per atom in nine of ten, but about one magnetic run in fifty ended in another state."}, "notes": ["A learned potential took the relaxation's first steps, and DFT finished it. No distortion of lower symmetry was looked for, except any that an order of spins or orbitals brings, so the crystal may be unstable against one.", "The hull is built from a list of measured and predicted phases of these elements, in the same method. Most of those were relaxed by a learned potential and then loosely by DFT, which in a few left the potential's cell as it was.", "In our tests the cohesive energies of 22 transition metals missed by 0.4 eV per atom on average, and a compound carries its elements' errors in proportion.", "The states at the Fermi level are averaged over about 0.1 eV.", "A label such as Ag1 counts that element's sites, in the structure's order.", "The formation energy is relative to fcc Ag, fcc Cu, fcc Al and trigonal Se.", "Our list of phases has no other structure of this formula, so none was compared."], "structure": {"cell": {"a": 5.842, "c": 11.146}, "sites": [["Ag", "2a", 0, 0, 0], ["Ag", "2c", 0, 0.5, 0.25], ["Cu", "2b", 0, 0, 0.5], ["Al", "2d", 0, 0.5, 0.75], ["Se", "8g", 0.2184, 0.2485, 0.6246]], "relaxed_in": "r²SCAN", "before_relaxation": {"source": "a calculated one from the Alexandria database", "space_group": "I-4", "cell": {"a": 5.888, "c": 11.327}, "sites": [["Ag", "2a", 0, 0, 0], ["Ag", "2c", 0, 0.5, 0.25], ["Cu", "2b", 0, 0, 0.5], ["Al", "2d", 0, 0.5, 0.75], ["Se", "8g", 0.2189, 0.2488, 0.6245]]}}, "values": {"formation_energy_eV_per_atom": -0.381, "energy_above_hull_meV_per_atom": 69, "cohesive_energy_eV_per_atom": 3.3, "band_gap_eV": 0.0, "states_at_fermi_level_per_eV_per_atom": 0.89, "unenhanced_sommerfeld_coefficient_mJ_per_K2_per_mol_of_atoms": 2.1, "density_g_per_cm3": 5.43, "volume_Å3_per_atom": 23.77, "magnetic_order": "none", "dimensions_of_bonding": 3, "is_polar": false, "nearest_neighbours_Å": {"Cu–Se": 2.38, "Al–Se": 2.4, "Ag–Se": 2.6}, "neighbours": {"Ag1": "4 Se at 2.61 Å [AgSe₄ tetrahedron, angles 106 to 116°]", "Ag2": "4 Se at 2.60 Å [AgSe₄ tetrahedron, angles 107 to 115°]", "Cu": "4 Se at 2.38 Å [CuSe₄ tetrahedron]", "Al": "4 Se at 2.40 Å [AlSe₄ tetrahedron]", "Se": "1 Cu at 2.38 Å, 1 Al at 2.40 Å and 2 Ag at 2.60 and 2.61 Å"}, "lowest_mixture_of_other_formulas": [{"formula": "AgAlSe2", "space_group": "I-42d", "share_of_atoms": 0.458, "formation_energy_eV_per_atom": -0.741, "structure_is_from": "the Materials Project"}, {"formula": "CuSe", "space_group": "P-3m1", "share_of_atoms": 0.25, "formation_energy_eV_per_atom": -0.203, "structure_is_from": "our own calculations"}, {"formula": "Ag9AlSe6", "space_group": "P2_13", "share_of_atoms": 0.167, "formation_energy_eV_per_atom": -0.291, "structure_is_from": "the Materials Project"}, {"formula": "AgSe2", "space_group": "Pnnm", "share_of_atoms": 0.125, "formation_energy_eV_per_atom": -0.088, "structure_is_by_analogy": true}], "energy_above_that_mixture_meV_per_atom": 69}, "notes_on_the_results": {"notes": ["Through its 4 Se, each Ag shares corners with 4 Ag (Ag–Se–Ag 102°), 4 Cu and 4 Al. Through its 4 Se, Cu shares corners with 8 Ag and 4 Al. Through its 4 Se, Al shares corners with 8 Ag and 4 Cu.", "No lower state came from starting with parallel or opposed spins."]}, "run_times": {"relaxation_and_ground_state": ["The learned potential PET-MAD, first guess at the structure, which DFT may not use (8 atoms): 18 s on 4 vCPUs (AMD EPYC).", "r²SCAN single point, 7 runs (8 atoms): from 9 s (200 k-points, light settings) to 21 s (200 k-points, spin-polarised, light settings) on 4 vCPUs (AMD EPYC), summing to 1.9 min.", "r²SCAN single point, 2 runs (16 atoms, spin-polarised, light settings): 20 s (108 k-points) and 21 s (100 k-points) on 16 vCPUs.", "r²SCAN relaxation (8 atoms, 200 k-points, 5 steps): 11 s on 16 vCPUs (AMD EPYC).", "r²SCAN single point with band energies (8 atoms, 245 k-points, bands at 150 k-points): 17 s on 16 vCPUs (AMD EPYC).", "Together these used 27 vCPU-minutes."]}}